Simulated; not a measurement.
{"property": "core-level binding energies and their shifts (XPS)", "surface": "α-cristobalite SiO₂(101) with 4.9 single silanols per nm²", "species": "What this step leaves on the surface.", "step": "Addition across a double bond, on α-cristobalite SiO₂(101) with 4.9 single silanols per nm²: VO(OiPr)₃ binds at O–H, whose hydrogen goes to the ligand O", "equation": "O–H* + VO(OiPr)₃ → O–V(OH)(OiPr)₃*", "notation": "A star marks what is bound to the surface. OiPr is isopropoxo.", "molecules": ["VO(OiPr)₃, triisopropoxooxovanadium"], "structure_from": "r²SCAN+rVV10 in our DFT code relaxed it, after a search with a learned potential. In that functional the step's energy is -1.06 eV, where a negative one is downhill. That doesn't show that the step occurs, and the product may have lower forms.", "series": ["Core levels after a step on α-cristobalite SiO₂(101) with 4.9 single silanols per nm²: a precursor of V binds at O–H, whose hydrogen goes to the ligand O, changing the rest of the precursor"], "slab": "The slab was cut from the bulk crystal, with two sheets of tetrahedra. Its lowest layers are held at the bulk's places, and their cut bonds are capped with H. Its top was annealed with the learned potential PET-MAD-S 1.6, and r²SCAN+rVV10 then chose among several forms. Here its cell has 68 O, 32 Si, 37 H, V and 9 C in all, on 1.63 nm², which makes 0.61 of the added species per nm².", "definition": "A binding energy is the energy that takes one electron out of that atom's core shell, with the other electrons relaxed and the nuclei held, as in the main line of an X-ray photoelectron spectrum (XPS). It counts from the clean face's vacuum level, with the substrate's own lines held where they are on the clean face, as spectra are aligned in practice. A measured spectrum counts from the sample's Fermi level, and so lies several eV lower, so it's the distances between the lines here, the substrate's included, that compare with one. A shift is this line less the other, so that a positive one is a higher binding energy. Its initial-state part is the change in the depth of the shell's Kohn–Sham level without a hole, and its final-state part is the rest, which is negative where the hole is better screened. Satellites, multiplets and vibrations are left out.", "method": "Plane-wave PAW DFT in VASP 6.6.1, in r²SCAN, HSE06 and PBEsol, all on that one structure, with a cutoff of 450 eV, real-space projectors, Gaussian smearing of 0.05 eV, the Γ point, and the Coulomb kernel cut off across the vacuum. The PAW files are O, Si_GW, H, V_sv and C. Each energy is the difference of two self-consistent total energies, with and without the hole (ΔSCF). The hole is spherical and has no spin, and the rest of the core is frozen. The runs have no spin. The electron leaves the slab. Our own classical correction turns the thin slab, with a hole in every cell, into a thick solid with one hole. It treats the hole as a charge in a layered dielectric (after Komsa and Pasquarello, Phys. Rev. Lett. 110, 095505, 2013), whose permittivity is the slab's own answer to a field in r²SCAN. With a hole the bands' fillings are held, with few or no empty bands, so VASP's warnings of too few bands and of their order are expected. The energy is minimised until a step gains under 3 meV, or for at most 16 steps (twice, if those still gain over 30), in PBEsol from the ground state's orbitals, and then in each other functional from the last one's. That aims at the state which grows out of the ground state, though where the hole pulls an empty level down, electrons can drift into it. Charges are Bader's, from critic2, and count the hole's own. They're only a rough guide to a shift, since a hole makes its atom's basin swell, and the border between two atoms of one element moves easily. So a species' gain of Bader electrons overstates what the hole draws from the slab, most of all where its atom is bonded to the surface. A bond here is a distance within about 0.4 Å of the sum of two covalent radii.", "scale": "The calculation gives only differences, so each functional is made to match one measured line of each element, which no shift depends on: V 2p3/2 at 512.1 eV from the Fermi level in vanadium (as given by the X-Ray Data Booklet), with HSE06 made to match r²SCAN on VOCl3 gas instead; O 1s at 539.9 eV in H2O gas (as given by Ozaki et al., 2016); C 1s at 290.84 eV in CH4 gas (as given by Wang and Chong, 2025); Si 2p3/2 at 107.1 eV in SiH4 gas (our estimate from the 107.3 eV that Ozaki et al., 2016 give for Si 2p, which we take for the doublet's centre). ", "known_errors": "Our lab check was on OH, water and small molecules on oxides, half of them on TiO₂. r²SCAN missed 14 measured shifts between two lines of one element in one sample by 0.30 eV on average, or 11% of their mean size (HSE06 by 0.31 eV and PBEsol by 0.29 eV), and by 1.1 at most, and had the right sign in 14 of the 14 of 0.2 eV or more. It missed 4 distances between lines of unlike elements by 0.34 eV on average, or 0.16% (HSE06 by 0.26 eV and PBEsol by 0.53 eV), and by 0.5 at most. That met our own marks. It had no case like this one, with such a species on this sort of substrate, so these values' errors may be larger. A transition metal's own line in a compound is less sure: r²SCAN missed 6 measured shifts of Ti, Cr, Fe and Co between gases by 0.45 eV on average, or 18% (HSE06 by 0.30 eV). The scale of V is set in a metallic crystal, and carries over to other materials less well. On such scales r²SCAN's binding energies of gases were off from measurements by -0.1 to +0.1 eV for Sn, -1.2 to -0.3 eV for Ti, -1.1 to -0.3 eV for Cr, +0.3 to +0.4 eV for Fe and +0.2 to +0.9 eV for Co (at most 0.3%), and no other element was tested. A distance between such a line and another element's has that error too, and shifts between like compounds should be surer. On the molecules by which we chose the PAW files, r²SCAN's shifts differed on average from those of all-electron PySCF, whose whole core relaxes, by 0.21 eV for V (5%; 2 molecules; 0.01 eV in the final-state part alone), 0.03 eV for O (2%; 8 molecules; 0.05 eV in the final-state part alone), 0.05 eV for C (1%; 10 molecules; 0.03 eV in the final-state part alone) and 0.18 eV for Si (7%; 6 molecules; 0.11 eV in the final-state part alone). In tests on a few insulators and semiconductors, a line moved by 0.03 eV on average and 0.16 at most with the holes twice as far apart, at the same coverage (21 holes, in PBEsol); by 0.03 eV on average and 0.10 at most with a thicker slab (9 holes, in PBEsol); by 0.01 eV on average and 0.08 at most with a finer k-mesh (15 holes, in PBEsol); by 0.03 eV on average and 0.13 at most with a cutoff of 600 eV and exact projectors (9 holes, in r²SCAN). Between our thin slabs of one compound, the distance of the substrate's own lines from each other varies by up to about 0.4 eV (0.7 in SrTiO₃). No shift of a surface species from a free molecule was checked against measurements, and such a one also has the error of the face's vacuum level. The lines are for this coverage, and include the field of the species in the other cells. In three PBEsol tests outside metals, a quarter of the coverage moved a line by 0.14 to 0.37 eV, or 14 to 27% of the species' change to the vacuum level. A line also depends on its structure: bonds 0.02 Å shorter moved one molecule's Hf 4f by 0.22 eV.", "substrate": {"about": "Its own lines are of a hole on one atom near the clean slab's middle, which is only 4 Å under its outermost atoms, moved by their initial-state shifts to the mean of that element's atoms there.", "binding_energy_eV": {"Si 2p3/2": {"r²SCAN": 108.64, "HSE06": 108.69, "PBEsol": 108.4}, "O 1s": {"r²SCAN": 537.97, "HSE06": 537.95, "PBEsol": 537.94}}, "electronic_permittivity_in_the_slab's_middle_in_r²SCAN": 2.2, "change_of_the_vacuum_level_from_the_clean_face's_in_r²SCAN_eV": -0.72}, "lines": [{"line": "V 2p3/2", "atom": "V1", "which_is": "V in C9H22O4V, bonded to 4 O, and to O of the surface", "atoms_like_it_with_itself": 1, "bond_lengths_ang": {"O": [1.74, 1.75, 1.79, 1.9], "surface O": [1.85]}, "height_over_the_clean_face's_outermost_heavy_atom_ang": 1.4, "binding_energy_eV": {"r²SCAN": 523.23, "HSE06": 523.58, "PBEsol": 522.67}, "shifts": [{"from": "free VO(OiPr)3's V bonded to 4 O", "eV": {"r²SCAN": 0.9, "HSE06": 1.07, "PBEsol": 0.8}, "initial-state_part_in_r²SCAN_eV": 2.17, "final-state_part_in_r²SCAN_eV": -1.27}], "in_r²SCAN": {"bader_charge_without_and_with_the_hole_e": [2.28, 1.95], "species'_gain_of_bader_electrons_with_the_hole": 0.31, "correction_for_the_hole's_images_already_included_eV": 2.23}}, {"line": "O 1s", "atom": "O2", "which_is": "O in C9H22O4V, bonded to H and V", "atoms_like_it_with_itself": 1, "bond_lengths_ang": {"H": [0.97], "V": [1.9]}, "hydrogen_bonds": ["accepted from O, 1.90 Å from the H", "accepted from O, 1.75 Å from the H", "donated to O, 1.82 Å from the H"], "height_over_the_clean_face's_outermost_heavy_atom_ang": 0.6, "binding_energy_eV": {"r²SCAN": 537.1, "HSE06": 537.14, "PBEsol": 537.11}, "shifts": [{"from": "the substrate's own line", "eV": {"r²SCAN": -0.87, "HSE06": -0.81, "PBEsol": -0.83}, "initial-state_part_in_r²SCAN_eV": 0.08, "final-state_part_in_r²SCAN_eV": -0.95}, {"from": "free VO(OiPr)3's O bonded to V", "eV": {"r²SCAN": 0.68, "HSE06": 0.61, "PBEsol": 0.55}, "initial-state_part_in_r²SCAN_eV": 0.75, "final-state_part_in_r²SCAN_eV": -0.07}], "in_r²SCAN": {"bader_charge_without_and_with_the_hole_e": [-1.24, -0.82], "species'_gain_of_bader_electrons_with_the_hole": 0.16, "correction_for_the_hole's_images_already_included_eV": 2.16}}, {"line": "C 1s", "atom": "C3", "which_is": "C in C9H22O4V, bonded to H, O and 2 C", "atoms_like_it_with_itself": 3, "bond_lengths_ang": {"H": [1.09], "O": [1.45], "C": [1.52, 1.52]}, "height_over_the_clean_face's_outermost_heavy_atom_ang": 2.4, "binding_energy_eV": {"r²SCAN": 291.97, "HSE06": 292.07, "PBEsol": 291.96}, "shifts": [{"from": "free VO(OiPr)3's C bonded to H, O and 2 C", "eV": {"r²SCAN": 0.02, "HSE06": 0.04, "PBEsol": -0.02}, "initial-state_part_in_r²SCAN_eV": 0.7, "final-state_part_in_r²SCAN_eV": -0.68}], "in_r²SCAN": {"bader_charge_without_and_with_the_hole_e": [0.44, -0.57], "species'_gain_of_bader_electrons_with_the_hole": 0.12, "range_of_the_like_atoms'_initial-state_shifts_from_this_one_eV": [-0.03, 0.22], "correction_for_the_hole's_images_already_included_eV": 2.28}}, {"line": "O 1s", "atom": "O4", "which_is": "O in C9H22O4V, bonded to C and V", "atoms_like_it_with_itself": 3, "bond_lengths_ang": {"C": [1.44], "V": [1.74]}, "height_over_the_clean_face's_outermost_heavy_atom_ang": 2.1, "binding_energy_eV": {"r²SCAN": 537.2, "HSE06": 537.27, "PBEsol": 537.26}, "shifts": [{"from": "the substrate's own line", "eV": {"r²SCAN": -0.77, "HSE06": -0.68, "PBEsol": -0.68}, "initial-state_part_in_r²SCAN_eV": 0.66, "final-state_part_in_r²SCAN_eV": -1.43}, {"from": "free VO(OiPr)3's O bonded to C and V", "eV": {"r²SCAN": 0.38, "HSE06": 0.42, "PBEsol": 0.33}, "initial-state_part_in_r²SCAN_eV": 1.33, "final-state_part_in_r²SCAN_eV": -0.95}], "in_r²SCAN": {"bader_charge_without_and_with_the_hole_e": [-0.99, -0.64], "species'_gain_of_bader_electrons_with_the_hole": 0.16, "range_of_the_like_atoms'_initial-state_shifts_from_this_one_eV": [-0.09, 0.09], "correction_for_the_hole's_images_already_included_eV": 2.23}}, {"line": "C 1s", "atom": "C5", "which_is": "C in C9H22O4V, bonded to 3 H and C", "atoms_like_it_with_itself": 6, "bond_lengths_ang": {"H": [1.09, 1.09, 1.09], "C": [1.51]}, "height_over_the_clean_face's_outermost_heavy_atom_ang": 2.5, "binding_energy_eV": {"r²SCAN": 290.35, "HSE06": 290.38, "PBEsol": 290.33}, "shifts": [{"from": "free VO(OiPr)3's C bonded to 3 H and C", "eV": {"r²SCAN": 0.04, "HSE06": 0.04, "PBEsol": 0.0}, "initial-state_part_in_r²SCAN_eV": 0.59, "final-state_part_in_r²SCAN_eV": -0.55}], "in_r²SCAN": {"bader_charge_without_and_with_the_hole_e": [0.03, -1.12], "species'_gain_of_bader_electrons_with_the_hole": 0.07, "range_of_the_like_atoms'_initial-state_shifts_from_this_one_eV": [-0.14, 0.3], "correction_for_the_hole's_images_already_included_eV": 2.29}}, {"line": "O 1s", "atom": "O6", "which_is": "surface O bonded to Si, and to V of the species", "atoms_like_it_with_itself": 1, "bond_lengths_ang": {"Si": [1.61], "species V": [1.85]}, "height_over_the_clean_face's_outermost_heavy_atom_ang": -0.3, "binding_energy_eV": {"r²SCAN": 536.63, "HSE06": 536.66, "PBEsol": 536.68}, "shifts": [{"from": "the substrate's own line", "eV": {"r²SCAN": -1.35, "HSE06": -1.3, "PBEsol": -1.27}, "initial-state_part_in_r²SCAN_eV": -0.19, "final-state_part_in_r²SCAN_eV": -1.16}], "in_r²SCAN": {"bader_charge_without_and_with_the_hole_e": [-1.37, -0.83], "correction_for_the_hole's_images_already_included_eV": 2.14}}], "agreement_of_the_functionals": {"shifts_whose_sign_they_agree_on": 6, "shifts_whose_sign_they_disagree_on": 0, "other_shifts_within_0.1_eV_of_zero_in_one_or_more": 2, "their_mean_span": "0.10 eV, or 16% of the shifts' mean size"}, "clean_face's_top_atoms'_binding_energies_in_r²SCAN_eV": ["O bonded to H and Si, 0.3 Å deep: 538.52", "O bonded to 2 Si, 1.3 Å deep: 538.13", "O bonded to 2 Si, 1.9 Å deep: 538.04", "O bonded to 2 Si, 2.9 Å deep: 537.98"], "structure": {"about": "In Å, with z along the outward normal. The atoms with lines are numbered, and the rest of the species and the slab's nearest atoms follow.", "cell_ang": [[12.857, 0.0, 0.0], [-2.052, 12.692, 0.0], [0.0, 0.0, 24.0]], "atoms": ["V1 0.00 0.00 0.00", "O2 1.16 -1.28 -0.78", "C3 0.89 2.58 1.05", "O4 -1.53 -0.45 0.70", "C5 -3.88 -0.38 1.10", "O6 -0.73 0.11 -1.69", "H 0.81 -1.54 -1.65", "C 3.27 -0.13 2.14", "C 2.08 -1.05 1.92", "C 1.63 -1.76 3.19", "O 0.98 -0.31 1.42", "H 3.52 0.40 1.22", "H 3.05 0.60 2.93", "H 4.13 -0.72 2.45", "H 2.32 -1.79 1.15", "H 0.77 -2.40 2.99", "H 2.45 -2.38 3.57", "H 1.36 -1.03 3.95", "C -0.20 3.30 1.83", "C 1.87 3.52 0.38", "O 0.27 1.76 0.04", "H 0.25 3.86 2.65", "H -0.74 3.99 1.19", "H -0.90 2.58 2.25", "H 1.42 1.90 1.71", "H 1.37 4.21 -0.30", "H 2.63 2.96 -0.17", "H 2.38 4.12 1.14", "C -2.80 -0.81 0.13", "C -2.80 -2.30 -0.15", "H -4.86 -0.62 0.67", "H -3.84 0.69 1.28", "H -3.78 -0.91 2.05", "H -2.90 -0.25 -0.80", "H -3.76 -2.60 -0.58", "H -2.01 -2.57 -0.85", "H -2.65 -2.86 0.78", "Si -0.85 -0.47 -3.19", "H 2.45 -0.14 -1.11", "H -0.62 2.94 -0.99", "O 0.02 -1.85 -3.25", "H 2.54 -2.54 -1.18", "O 3.06 0.61 -1.26", "O -6.24 -2.57 -1.26", "O -1.14 3.68 -1.36", "O -1.13 -4.20 -2.71", "O -0.25 0.60 -4.24", "O -2.35 -0.89 -3.59", "O 0.56 5.34 -2.69", "O -4.81 -0.95 -2.68", "O 3.15 -3.17 -1.59", "Si -0.10 -3.42 -3.68", "Si -3.81 -0.21 -3.71", "O -3.64 1.34 -3.32", "O -3.72 -4.30 -3.15", "O 1.38 -4.03 -3.46", "Si 3.09 1.24 -2.74", "O 4.31 2.29 -2.71", "O 1.71 2.02 -3.11", "Si -0.73 4.36 -2.78", "Si -6.10 -1.94 -2.74"]}, "run_times": ["the ground state of a slab in VASP, in PBEsol and then r²SCAN and then HSE06, with its answer to a field (147 atoms): 2,045 s on 16 vCPUs (AMD EPYC).", "a core hole of a slab in VASP, in PBEsol and then r²SCAN and then HSE06, 6 runs (147 atoms): 1,168 to 1,515 s each on 16 vCPUs (AMD EPYC)."]}